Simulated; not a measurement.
{"formula": "La5CoGe2", "space_group": "Pbam", "property": "Bader charges", "method": {"name": "r²SCAN, with Bader's analysis of the density", "program": "our DFT code", "known_error": "In our tests on over 100 crystals, our DFT code's and VASP's mean charges of an element differed by 0.01 e in the median, and by about 0.3 e at most, in perchlorates, where our DFT code's match a calculation with all the electrons."}, "notes": ["Sites are numbered by element in the order of the structure's list, and are given only where an element's atoms differ by 0.05 e or more.", "A Bader charge is not an oxidation state: in a salt it's usually smaller, and in an alloy it also counts how the atoms share the space.", "Our own script averages the atoms' charges, and gives any maximum of the density on a bond between two like atoms of a non-metal or metalloid to those atoms.", "Electrons between the atoms, as in an electride, count as an atom's unless the density has a maximum there.", "The remaining notes are on the crystal's structure and ground state.", "r²SCAN puts the magnetic metals Cr, Fe and Co too low in energy beside many of their compounds, so one that has been made can seem unstable, most of all where that element is among its competing phases."], "caution": "The crystal's structure or ground state is in some doubt; see the notes after the results.", "structure": {"cell": {"a": 8.142, "b": 11.961, "c": 4.685}, "sites": [["La", "2a", 0, 0, 0], ["La", "4g", 0.1217, 0.3057, 0], ["La", "4h", 0.1998, 0.5714, 0.5], ["Co", "2c", 0, 0.5, 0], ["Ge", "4h", 0.0884, 0.8306, 0.5]], "relaxed_in": "r²SCAN", "starting_structure": "a guess, made by putting other elements into a known structure and scaling its cell"}, "values": {"mean_charges_e": {"La": 1.1, "Co": -1.72, "Ge": -1.89}, "charges_of_unlike_sites_e": {"La1": 0.99, "La2": 1.15, "La3": 1.11}, "mean_basin_volumes_Å3": {"La": 26.2, "Co": 26.8, "Ge": 35.2}}, "ground_state": {"method": "r²SCAN", "program": "our DFT code", "energy_above_hull_meV_per_atom": 8, "magnetic_order": "ferrimagnetic", "kind_of_order_is_decided_in_this_method": false}, "notes_on_the_results": {"notes": ["The remaining notes are on the crystal's structure and ground state.", "The crystal lies 8 meV per atom above another structure of this formula, one from Alexandria in space group Pnma.", "The magnetic order is undecided, since the lowest states are too close to rank with confidence. DFT often gives a metal weak moments that the real one lacks, so this one's may not be real."]}, "run_times": {"this_property": ["Our DFT code, r²SCAN single point with Bader charges (16 atoms, 192 k-points, spin-polarised): 2.7 min on 16 vCPUs (Intel Xeon)."]}}